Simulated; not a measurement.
{"series": "Core levels after a step on hydroxylated rutile SnO₂(110), with 4.7 terminal OH and 4.7 bridging OH per nm²: MMe₃ binds at O–H and loses Me as CH₄", "what_changes": "the central atom M", "about": "These values are gathered from the members' own records, and the series may have further members that aren't given here. A pair of members is compared in the methods that have both. The methods disagree on it if two put it in opposite orders, each by more than any stated margin, and it's otherwise too close to tell if one is within that margin. Signs are counted likewise. A percentage is null where the mean size is within the margin. Agreement between methods doesn't show that they're right.", "quantities": [{"quantity": "C 1s binding energy from the clean face's vacuum level, in eV", "methods_and_checks": ["Plane-wave PAW DFT in VASP 6.6.1, as the difference of total energies with and without a core hole, corrected on a surface for the hole's periodic images. Each functional takes the same structure, which r²SCAN+rVV10 in our DFT code relaxed, mostly from a learned potential's proposal. Each element's binding energies are tied to one measured line, so the functionals' agreement on their size shows little, and it's their changes between members that test them. The runs have a frozen core, and on our test molecules r²SCAN's 2p shifts of Al, Si, P and S were on average 6 to 7% larger than all-electron PySCF's, by up to 0.6 eV, and some metals' were off by as large a share or more. A small shift whose initial- and final-state parts nearly cancel can be off by a larger one. A member with unlike atoms of an element gives the sort that its note names. Unless the quantity names an element, that atom can be of another element from one member to the next, as the one that binds comes first. Outside metals each face has its own zero, its vacuum level, so a change of binding energy between faces includes that of their potentials, and spectra wouldn't show it as it stands. Members can differ in their site and coverage, and their own records have the known errors."], "members": [{"member": "Al (monomer)", "note": "1s of C in C2H6Al, bonded to 3 H and Al; its own record has a doubt; its sort is unchecked against measurements", "r²SCAN": 288.04, "HSE06": 288.09, "PBEsol": 288.09}, {"member": "Ga", "note": "1s of C in C2H6Ga, bonded to 3 H and Ga; its sort is unchecked against measurements", "r²SCAN": 288.62, "HSE06": 288.66, "PBEsol": 288.64}, {"member": "In", "note": "1s of C in C2H6In, bonded to 3 H and In; its own record has a doubt; its sort is unchecked against measurements", "r²SCAN": 288.77, "HSE06": 288.84, "PBEsol": 288.81}], "agreement": {"margin": 0.1, "all methods": {"on_each_member's_sign": {"agree": 3, "disagree": 0}, "on_each_pair's_order": {"agree": 3, "disagree": 0}}, "HSE06 against r²SCAN": {"on_each_member's_sign": {"agree": 3, "disagree": 0}, "on_each_pair's_order": {"agree": 3, "disagree": 0}, "mean_difference": 0.0533, "mean_absolute_difference_as_percent_of_the_mean_size": 0.0, "mean_absolute_difference_in_changes_between_members_as_percent_of_their_mean_size": 4.1}, "PBEsol against r²SCAN": {"on_each_member's_sign": {"agree": 3, "disagree": 0}, "on_each_pair's_order": {"agree": 3, "disagree": 0}, "mean_difference": 0.0367, "mean_absolute_difference_as_percent_of_the_mean_size": 0.0, "mean_absolute_difference_in_changes_between_members_as_percent_of_their_mean_size": 4.1}}}, {"quantity": "shift from the substrate's own line, of a surface atom that the species has changed, in eV", "methods_and_checks": ["Plane-wave PAW DFT in VASP 6.6.1, as the difference of total energies with and without a core hole, corrected on a surface for the hole's periodic images. Each functional takes the same structure, which r²SCAN+rVV10 in our DFT code relaxed, mostly from a learned potential's proposal. Each element's binding energies are tied to one measured line, so the functionals' agreement on their size shows little, and it's their changes between members that test them. The runs have a frozen core, and on our test molecules r²SCAN's 2p shifts of Al, Si, P and S were on average 6 to 7% larger than all-electron PySCF's, by up to 0.6 eV, and some metals' were off by as large a share or more. A small shift whose initial- and final-state parts nearly cancel can be off by a larger one. A member with unlike atoms of an element gives the sort that its note names. Unless the quantity names an element, that atom can be of another element from one member to the next, as the one that binds comes first. Outside metals each face has its own zero, its vacuum level, so a change of binding energy between faces includes that of their potentials, and spectra wouldn't show it as it stands. Members can differ in their site and coverage, and their own records have the known errors."], "members": [{"member": "Al (monomer)", "note": "1s of surface O bonded to 2 Sn, and to Al of the species; its own record has a doubt; its sort is unchecked against measurements", "r²SCAN": 0.2, "HSE06": 0.18, "PBEsol": 0.22}, {"member": "Ga", "note": "1s of surface O bonded to 2 Sn, and to Ga of the species; its sort is unchecked against measurements", "r²SCAN": 0.02, "HSE06": 0.0, "PBEsol": 0.07}, {"member": "In", "note": "1s of surface O bonded to 2 Sn, and to In of the species; its own record has a doubt; its sort is unchecked against measurements", "r²SCAN": -0.18, "HSE06": -0.19, "PBEsol": -0.12}], "agreement": {"margin": 0.1, "all methods": {"on_each_member's_sign": {"agree": 2, "disagree": 0, "too_close_to_tell": 1}, "on_each_pair's_order": {"agree": 3, "disagree": 0}}, "HSE06 against r²SCAN": {"on_each_member's_sign": {"agree": 2, "disagree": 0, "too_close_to_tell": 1}, "on_each_pair's_order": {"agree": 3, "disagree": 0}, "mean_difference": -0.0167, "mean_absolute_difference_as_percent_of_the_mean_size": 12.5, "mean_absolute_difference_in_changes_between_members_as_percent_of_their_mean_size": 2.6}, "PBEsol against r²SCAN": {"on_each_member's_sign": {"agree": 2, "disagree": 0, "too_close_to_tell": 1}, "on_each_pair's_order": {"agree": 3, "disagree": 0}, "mean_difference": 0.0433, "mean_absolute_difference_as_percent_of_the_mean_size": 32.5, "mean_absolute_difference_in_changes_between_members_as_percent_of_their_mean_size": 10.5}}}]}